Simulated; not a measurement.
{"formula": "FeMoTe2", "space_group": "P3m1", "property": "effective masses", "method": {"name": "r²SCAN+rVV10 without spin–orbit coupling or phonons, as the bare bands' conductivity masses, averaged over each edge's carriers at 300 K", "program": "The DFT code and BoltzTraP2 26.3.1", "known_error": "Our tests don't cover masses that fail their checks, or that are from a gap under 0.1 eV."}, "notes": ["Carrier masses, by BoltzTraP2 on the DFT code's bands in r²SCAN+rVV10 without spin–orbit coupling, whose gap is 0.09 eV. They are averaged over the carriers in all of a band edge's valleys at 300 K, with one relaxation time, and over magnetic domains. The figures in these notes are only a guide, and aren't given as values.", "The remaining notes are on the crystal's structure and ground state.", "r²SCAN's large moments can open a gap in a chalcogenide or pnictide of Fe, Co or Ni that is really a metal, as FeSe is, though a real gap may also be over twice as wide.", "r²SCAN+rVV10 can choose the wrong magnetic order, or give one to a crystal that really has none.", "r²SCAN puts the magnetic metals Cr, Fe and Co too low in energy beside many of their compounds, so this crystal's energy above the hull may be too high."], "caution": "Some of these results are doubtful; see the notes after them.", "values": {"electron_mass_mₑ": null, "hole_mass_mₑ": null}, "structure": {"cell": {"a": 3.934, "c": 6.931}, "sites": [["Fe", "1a", 0, 0, 0], ["Mo", "1b", "1/3", "2/3", 0.117], ["Te", "1a", 0, 0, 0.3609], ["Te", "1c", "2/3", "1/3", 0.8295]], "relaxed_in": "r²SCAN+rVV10", "starting_structure": "a calculated one from the Alexandria database"}, "ground_state": {"method": "r²SCAN+rVV10", "program": "dft", "energy_above_hull_meV_per_atom": 174, "magnetic_order": "antiferromagnetic"}, "notes_on_the_results": {"notes": ["Electrons: 1.73 mₑ in the ab plane and 0.96 along c, with a harmonic mean of 1.36. Their density-of-states mass, with all bands and valleys, is 3.05 mₑ. At the edge's own wavevector, the next band of its spin lies 0.64 eV higher. Among the states within 0.1 eV of the edge, that vertical distance falls to about 0.22 eV.", "Holes: 0.67 mₑ in the ab plane and 1.32 along c, with a harmonic mean of 0.81. Their density-of-states mass, with all bands and valleys, is 1.21 mₑ. At the edge's own wavevector, the next band of its spin lies 0.40 eV lower. Among the states within 0.1 eV of the edge, that vertical distance falls to about 0.13 eV.", "The magnetic cell is twice as large as the crystal's primitive cell. That folds the bands, so the next band can be the same one, brought from another wavevector.", "With a gap under 0.1 eV the masses are unsure, since a slight error in the levels could close it, or change a light mass greatly.", "The remaining notes are on the crystal's structure and ground state.", "In its magnetic order, a distortion strains the crystal by up to 0.9% and shifts atoms by up to 0.02 Å, which is averaged out in the structure that is given."]}, "run_times": {"this_property": ["r²SCAN+rVV10 single point with band energies, 7 runs (8 atoms, 192 k-points, spin-polarised): from 12 s (bands at 1 k-point) to 37 s (bands at 320 k-points) on 16 vCPUs (AMD EPYC), summing to 2.8 min.", "BoltzTraP2, band interpolation and Boltzmann transport (8 atoms, 8 bands, 593 irreducible k-points): 30 s on 4 vCPUs (AMD EPYC).", "Together these used 47 vCPU-minutes."]}}